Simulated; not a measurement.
{"formula": "Sr2Pt4Al3Sn", "space_group": "P-4m2", "property": "plasma frequency and Fermi velocity", "method": {"name": "r²SCAN", "program": "The DFT code and BoltzTraP2 26.3.1", "known_error": "In our tests on 28 metals, its plasma frequencies missed the measured ones by 13% in the median and were mostly too high, most of all in the magnets Fe and FeSn, at 1.7 and 2.6 times the measured."}, "notes": ["BoltzTraP2 interpolated the bands from 252 irreducible k-points. The sums over the Fermi surface are at 300 K, without spin–orbit coupling. The plasma frequency is Drude's, unscreened. All electrons are taken to have one mean free path λ, which isn't calculated. Correlations that make electrons heavier are left out."], "structure": {"cell": {"a": 4.491, "c": 10.173}, "sites": [["Sr", "2g", 0, 0.5, 0.2396], ["Pt", "1a", 0, 0, 0], ["Pt", "1b", 0.5, 0.5, 0], ["Pt", "2g", 0, 0.5, 0.6384], ["Al", "1c", 0.5, 0.5, 0.5], ["Al", "2g", 0, 0.5, 0.8843], ["Sn", "1d", 0, 0, 0.5]], "relaxed_in": "r²SCAN", "starting_structure": "a calculated one from the Alexandria database"}, "values": {"plasma_frequency_eV": 4.73, "rms_fermi_velocity_1e5_m_per_s": 6.26, "resistivity_times_mean_free_path_1e-16_ohm_m2": 14.6, "lowest_plasma_frequency_eV": 3.09, "highest_plasma_frequency_eV": 5.36, "resistivity_times_mean_free_path_along_best_axis_1e-16_ohm_m2": 11.4, "resistivity_times_mean_free_path_along_worst_axis_1e-16_ohm_m2": 33.1}, "ground_state": {"method": "r²SCAN", "program": "dft", "energy_above_hull_meV_per_atom": 41, "magnetic_order": "none"}, "notes_on_the_results": {"notes": ["The plasma frequency is 5.36 eV in the ab plane and 3.09 along c, with a root mean square of 4.73. On their own k-mesh, these sums have 0.45 states per eV and atom at the Fermi level.", "The resistivity times λ is 11.4 × 10⁻¹⁶ Ω m² in the ab plane and 33.1 along c, with a harmonic mean of 14.6."]}, "run_times": {"this_property": ["r²SCAN single point with band energies (10 atoms, 216 k-points, bands at 50 k-points): 26 s on 4 vCPUs (AMD EPYC).", "r²SCAN single point with band energies, 4 runs (10 atoms, 216 k-points): from 14 s (bands at 105 k-points) to 33 s (bands at 320 k-points) on 16 vCPUs (AMD EPYC), summing to 1.7 min.", "BoltzTraP2, band interpolation and Boltzmann transport, 3 runs (10 atoms): from 6 s (8 bands, 50 irreducible k-points) to 9 s (10 bands, 252 irreducible k-points) on 4 vCPUs (AMD EPYC), summing to 22 s.", "Together these used 30 vCPU-minutes."]}}